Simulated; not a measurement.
{"formula": "SrYAgSeS2", "space_group": "Cmcm", "property": "electric field gradients and quadrupole couplings", "method": {"name": "r²SCAN", "program": "dft", "known_error": "In our tests on 74 crystals, 83 quadrupole couplings of various elements lay typically 10% from the measured ones, and within 25% four times in five, though small ones can be far off."}, "notes": ["The gradients are for atoms at rest. Vzz is the tensor's principal value of largest size. A coupling is the size of eQVzz/h, for the isotope's tabulated quadrupole moment Q (Stone, IAEA, INDC(NDS)-0833, 2021).", "The remaining notes are on the crystal's structure and ground state.", "r²SCAN puts Cu's and Ag's filled d levels too high, so such a compound's gap is typically 0.6 to 1.1 eV too narrow, and can close."], "caution": "Some of these results are doubtful; see the notes after them.", "structure": {"cell": {"a": 4.06, "b": 13.579, "c": 10.621}, "sites": [["Ag", "4c", 0, 0.4747, 0.25], ["Sr", "4c", 0, 0.765, 0.25], ["Y", "4a", 0, 0, 0], ["Se", "4c", 0, 0.0961, 0.25], ["S", "8f", 0, 0.3667, 0.0605]], "relaxed_in": "r²SCAN", "starting_structure": "a calculated one from the Open Quantum Materials Database"}, "values": {"sites": {"Ag": {"Vzz_1e21_V_per_m2": 4.79, "asymmetry": 0.37}, "Sr": {"Vzz_1e21_V_per_m2": 2.45, "asymmetry": 0.95, "isotope": "87Sr", "quadrupole_coupling_size_MHz": 18.1, "highest_NQR_line_MHz": 2.78}, "Y": {"Vzz_1e21_V_per_m2": 4.28, "asymmetry": 0.39}, "Se": {"Vzz_1e21_V_per_m2": -7.05, "asymmetry": 0.48}, "S": {"Vzz_1e21_V_per_m2": 4.81, "asymmetry": 0.25, "Vzz_axis": "towards a neighbouring Ag", "isotope": "33S", "quadrupole_coupling_size_MHz": 8.07, "highest_NQR_line_MHz": 4.08}}}, "ground_state": {"method": "r²SCAN", "program": "dft", "energy_above_hull_meV_per_atom": 70, "magnetic_order": "none"}, "notes_on_the_results": {"notes": ["By Löwdin's projections, S's p orbital along the axis of Vzz holds 1.57 electrons, and the two across it 1.64 each on average. These counts move charge from anions to cations, so they compare only between sites with like neighbours, and to about 0.03 electron. In our tests an imbalance of under 0.2 electron followed the gradient poorly.", "Where the asymmetry is near 1, Vzz's sign and axis say little."]}, "run_times": {"this_property": ["r²SCAN single point with electric field gradients (12 atoms, 144 k-points): 18 s on 4 vCPUs (AMD EPYC).", "r²SCAN single point (12 atoms, 144 k-points): 24 s on 4 vCPUs (AMD EPYC).", "Together these used 2.8 vCPU-minutes."]}}